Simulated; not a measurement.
{"formula": "BaCu8P4", "space_group": "I4/m", "property": "surface energy and work function", "of": {"face": "(3 5 0)", "termination": "Cu2P2, with BaCu4 at 0.25 Å beneath it as cut"}, "method": {"name": "r²SCAN on a slab", "program": "dft", "known_error": "In our r²SCAN tests, work functions were 0.2 eV too low on average and up to 0.7 (37 faces of 16 crystals), and five elements' mean surface energies within 21% of measurement; compounds' are untested."}, "notes": ["The surface stress is rough: in our test on one face of a metal, it went from 0.8 to 1.9 N/m with the mesh and the thickness.", "The cut breaks 17.6 Cu–P (2.25 to 2.57 Å), 14.1 Cu–Cu (2.46 to 2.72 Å) and 7.1 Ba–P (3.41 Å) bonds per nm², for the two new faces together.", "The slab is bare and stoichiometric. A learned potential (PET-OMat) chose its cut and starting positions, from which r²SCAN relaxed it, with its middle held. A reconstruction may have been missed, and no other thickness was tried."], "values": {"surface_energy_J_per_m2": 1.26, "work_function_eV": 4.47, "tensile_surface_stress_averaged_over_directions_N_per_m": 0.3, "outer_atoms_move_out_from_slab_middle_A": {"P": {"least": 0.05, "greatest": 0.15}, "Cu": {"least": -0.53, "greatest": -0.25}}}, "structure": {"cell": {"a": 10.145, "c": 3.835}, "sites": [["Ba", "2a", 0, 0, 0], ["Cu", "8h", 0.0128, 0.3664, 0], ["Cu", "8h", 0.2286, 0.6604, 0], ["P", "8h", 0.233, 0.4235, 0]], "relaxed_in": "r²SCAN", "starting_structure": "a measured one from the Crystallography Open Database", "slab": {"atoms": 78, "thickness_A": 10.4, "surface_cell": {"a": 3.84, "b": 29.64, "gamma": 86.3}}}, "ground_state": {"method": "r²SCAN", "program": "dft", "energy_above_hull_meV_per_atom": 0, "magnetic_order": "none"}, "notes_on_the_results": {"notes": ["Another cut of this face gives 1.22 J/m², as the mean of its two sides."]}, "run_times": {"this_property": ["The learned potential PET-OMat, first guess at the structure, which DFT may not use (13 atoms): 7 s on 4 vCPUs (Intel Xeon).", "The learned potential PET-OMat, screening and relaxations of candidate slabs, 4 runs (at most 112 atoms): from 61 s (1 face) to 9.0 min (15 faces) on 16 vCPUs (AMD EPYC), summing to 14 min.", "r²SCAN relaxation in a fixed cell, 4 runs (cell with vacuum): from 81 s (78 atoms, 16 k-points, 5 steps) to 6.7 min (78 atoms, 20 k-points, 7 steps) on 16 vCPUs (AMD EPYC), summing to 13 min.", "r²SCAN single point, 5 runs: from 85 s (78 atoms, 36 k-points, cell with vacuum) to 5.0 min (78 atoms, 30 k-points, cell with vacuum) on 16 vCPUs (AMD EPYC), summing to 13 min.", "r²SCAN single point (13 atoms, 1,260 k-points): 3.5 min on 4 vCPUs (Intel Xeon Platinum 8488C).", "r²SCAN single point (13 atoms, 1,224 k-points): 1.9 min on 16 vCPUs (AMD EPYC).", "Together these used 11 vCPU-hours.", "These runs were for 4 cuts of its faces together."]}}